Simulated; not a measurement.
{"formula": "ReBr2Cl2", "space_group": "C2/m", "property": "band gap", "method": {"name": "HSE06, without phonons or spin–orbit coupling", "program": "dft", "known_error": "In our one test on a magnet of a 4d or 5d metal HSE06's gap was about 2 eV wider than the measured one, and in 44 magnetic insulators of 3d metals it missed by 0.7 eV on average."}, "notes": ["Whether the gap is direct is judged in the zone of the magnetic cell, which is twice as large as the crystal's primitive cell and folds its bands.", "Spin–orbit coupling, which is left out, may change this gap.", "The remaining notes are on the crystal's structure and ground state.", "The crystal's structure is within 0.1 Å of space group Immm.", "The magnetic orders were compared without spin–orbit coupling, which is strong on Re, and can change which is lowest.", "r²SCAN+rVV10 can choose the wrong magnetic order, or give one to a crystal that really has none."], "structure": {"cell": {"a": 12.187, "b": 6.679, "c": 7.95, "beta": 130.53}, "sites": [["Re", "4g", 0, 0.2045, 0], ["Br", "4i", 0.2227, 0, 0.2207], ["Br", "4i", 0.3163, 0, 0.8179], ["Cl", "8j", 0.001, 0.2334, 0.2898]], "relaxed_in": "r²SCAN+rVV10", "starting_structure": "a calculated one from the Open Quantum Materials Database"}, "values": {"band_gap_eV": 2.1, "gap_type": "indirect", "least_direct_gap_eV": 2.3, "band_gap_with_spin_orbit_eV": null}, "ground_state": {"method": "r²SCAN+rVV10", "program": "dft", "energy_above_hull_meV_per_atom": 0, "band_gap_eV": 1.14, "band_gap_with_spin_orbit_eV": 1.01, "magnetic_order": "antiferromagnetic"}, "notes_on_the_results": {"notes": ["HSE06 with spin–orbit coupling isn't set up here for magnets. The change that the coupling makes in r²SCAN+rVV10 would leave a gap of 1.97 eV, but what it does to this partly filled shell there needn't hold in HSE06."]}, "run_times": {"this_property": ["HSE06 single point with band energies (20 atoms, 18 k-points, bands at 5 k-points, spin-polarised): 42 s on 16 vCPUs (AMD EPYC)."]}}